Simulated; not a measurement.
{"title": "Selective deposition: Hf(NO₃)₄ [tetrakis(nitrato)hafnium] on a layer of the inhibitor SiMe₃(NMe₂) [(dimethylamino)trimethylsilane] on amorphous SiO₂ with 4.1 OH per nm²", "layer": {"each_molecule_binds_by": "SiMe₃(NMe₂) + H* → SiC₃H₉* + C₂H₇N", "molecules_in_the_full_cell": 4, "molecules_per_nm2": 2.8, "note": "The layer is taken as given here, whether or not it would form and last at a process's temperature."}, "notation": "A star marks what is bound to the surface, and an inhibitor's group is written as its formula in square brackets.", "series": [{"series": "Selective deposition: Hf(NO₃)₄ [tetrakis(nitrato)hafnium] on a layer of SiMe₃(NMe₂) [(dimethylamino)trimethylsilane] on each surface", "what_changes": "the surface"}, {"series": "Selective deposition: each precursor on a layer of SiMe₃(NMe₂) [(dimethylamino)trimethylsilane] on amorphous SiO₂ with 4.1 OH per nm²", "what_changes": "the precursor"}, {"series": "Selective deposition: Hf(NO₃)₄ [tetrakis(nitrato)hafnium] on a layer of each inhibitor on amorphous SiO₂ with 4.1 OH per nm²", "what_changes": "the inhibitor"}], "method": {"slab": "The slab was cut from a glass that the learned potential PET-MAD-S 1.6 quenched from the melt, and that r²SCAN+rVV10 relaxed to zero stress. Its lower part is held, and the cut bonds there are capped with H or OH. That potential chose which silanols to condense, and annealed the top, and r²SCAN+rVV10 then chose among several forms. Learned potentials proposed the layer's packing. For this record DFT relaxed all but the 34 held atoms of the slab's 149 (Si₃₃C₁₂H₄₄O₆₀), in a periodic cell of 12.05 by 12.04 Å at 91° (1.45 nm²) that is 30 Å high. Those atoms and that height are the full layer's.", "dft": "Plane-wave PAW DFT, with a cutoff of 540 eV (around which the plane waves fade out), the Γ point alone, Gaussian smearing of 0.01 eV and a dipole correction. Each gas is one molecule in a box, at the same cutoff. Structures were converged on r²SCAN+rVV10's own forces, to 0.05 eV/Å, or at worst 0.1, unless a doubt says otherwise, by our optimiser, in which a learned potential only chooses the next point. Each energy is then a single point with a search for lower electronic states, magnetic ones included. The values in HSE06-D3(BJ), optB88-vdW, rev-vdW-DF2 and ωB97M-V are such single points on r²SCAN+rVV10's structures, and not those methods' own minima or saddles.", "search": "The structures were proposed by the potential PET-MAD (PET-MAD-S 1.6, learned from r²SCAN without spin), with D3(BJ) added. For binding, the whole precursor was dropped on the layer from up to 32 starts, and the lowest were briefly annealed with the layer. A reaction's own start counts as bound too, unless the potential's way in to it has a hump that would hinder it. A lower start behind such a hump is noted, or listed as a reaction if it binds by over 1.8 eV. Each search's energies count from the lowest, in DFT, of a few forms of the layer alone, among them any lower one that it had itself made. These reactions were searched, unless a note says otherwise: the sort that is fastest on the clean face and up to two others, at the roomiest places that the layer leaves, and the likeliest of a few sorts of attack on the inhibitor. For each, the precursor was lowered into the layer from up to 32 starts, held with its bonds half made, and annealed. The lowest structures were climbed to saddles, or scanned along those bonds. Where the top was low, the precursor was also drawn back out by stages, to look for a higher point on its way in. DFT then converged the best path's top and its products, but didn't follow the path between them. A saddle has a negative curvature in DFT along the reacting bonds, and may have soft unstable motions besides. Where none was reached, the top is a structure that springs held, without the springs' energy, which can lie above or below the true saddle. Where the way in has a top too, the values are for the one whose free energy at 500 K is estimated to be higher, and each rate takes whichever is higher by its own method and temperature. A second learned potential also annealed some of the best structures, and its structure is used where DFT found that clearly lower. A lower pose or path, or another reaction altogether, may exist.", "states": "All of these are r²SCAN+rVV10's, unless a key names another method. An atom's number is its place in the cell, and a bonded neighbour is any atom within about 1.3 times the sum of the covalent radii, which at a saddle can be a mere contact. Energies count from the surface before the step, with any arriving gas far away. A slab's gap and edges are those of the whole thin slab at its k-points, surface states and underside included, so they aren't the material's own. The dipole is the whole cell's, and is positive where its positive end is on top. The room above a site is the mean distance to the inhibitors' nearest heavy atom from points 1.5, 3 and 4.5 Å above it, each counted up to 6 Å. Positions are those of the precursor and the atoms that hold it, with the vacuum along +z.", "rates": "Rates are by transition-state theory, from each named method's energies on r²SCAN+rVV10's structures, with a value for each temperature. The spread is the range of the methods' logarithms. rev-vdW-DF2 and optB88-vdW are close kin, so their agreement shows little. Gases are ideal, with their translation, rigid rotation, symmetry number and spin. Calculated vibrations are r²SCAN+rVV10's harmonic ones, of the whole molecule and of the surface's light atoms that it engages. A small imaginary one counts as real, and any under 50 cm⁻¹ is raised to that. Estimated vibrations come from a rule of ours, which turns a gas's rigid motions into soft vibrations and is fitted to calculated ones, so their prefactors are only typical ones. On 919 calculated states, most of them outside that fit, it misses the free energy's thermal part by 12% on average (about 13-fold in a rate at 280 °C), and by far more with bulky ligands, so it's shifted to match a like calculated state where there is one. For a bulky precursor that is bonded or reacting on an insulator's layer, that shift instead comes from fits of ours to how tightly its structure is held, made on about 4,000 calculated states. With each face left out in turn, they miss those states' thermal part by 5% on average (about threefold in a rate at 250 °C). They're less sure in the most crowded states, and at a top that is no saddle. Every site is taken to cover 0.2 nm², to match the calculated one, to ignore its neighbours and to trap each molecule that strikes it while it's empty. Desorption follows from that by detailed balance. “At once” marks a constant over kT/h, about 10¹³ s⁻¹, where this theory fails and no spread is given. A reaction's rate is how fast an unreacted site is converted for good, if that were its only reaction. A product can fall back until its by-product leaves, or until a further step uses it up, which is assumed to take a second. Only the time that a site spends unreacted is counted, so a rate can exceed that step's. The rate includes the wait for a molecule, so it can't exceed the collisions, and methods that all reach that limit may still differ on the barrier. Tunnelling, other conformers and a weakly bound molecule's free gliding are left out, so the spread isn't the whole error. These are single steps on an ideal face, and not rates of growth."}, "known_errors": ["This method's transition states missed our check against measurements: r²SCAN+rVV10 put 18 of 19, mostly of small molecules on silicon and metals, lower against the gas than experiments do, and was off by 0.38 eV on average (76% of their mean size, or 3.7 decades in a rate at 250 °C), and rev-vdW-DF2 by 0.30 eV (59%). A second check judged r²SCAN+rVV10's mean errors by pass marks that we fixed beforehand. Its measurements are mostly of small molecules, and its desorptions mostly of weakly bound ones, near 200 K. The 55 free-energy barriers to desorption from metals were 22% off, mostly too high, which passes, but is no better than guessing one value for all (rev-vdW-DF2 was 30% off, mostly too low, and misses). Without Au and Ag r²SCAN+rVV10's error is 32%, which would miss. The 31 on bare oxides and graphite were 18% off, which passes (rev-vdW-DF2 was 29% off, and misses). The 20 prefactors of desorption were 1.5 decades off, mostly too high, which only just passes, but is no better than guessing one value for all. The 16 free-energy barriers to a first reaction on metals were 26% off, mostly too low, which misses (rev-vdW-DF2 was 26% off, mostly too low, and misses). The 14 free-energy barriers to a layer's decomposition on metals were 51% off, mostly too high, which misses, and is no better than guessing one value for all (rev-vdW-DF2 was 50% off, and misses). The worst was four times too high, in a perfect layer that left its fragments no free site, and 3 more layers gave no value. The 10 chances that a precursor reacts at a collision were 4.2 decades off, too high in 8, which misses, and is no better than guessing one value for all (rev-vdW-DF2 was 4.0 decades off, too high in 8, and misses). About half of those references are our estimates from the dose that saturates a face, whereas the calculation is for its best site. The 12 chances that H₂ or CH₄ reacts at a collision with a metal were 1.6 decades off, too high in 12, which passes (rev-vdW-DF2 was 1.0 decades off, too high in 10, and passes). The 43 full layers' densities were 27% off, which misses. On metals the outcome was right for 42 of 43 molecules that react on heating, and 18 of 27 that leave whole, which misses. Another 5 of its slowest cases hadn't ended. No rate was checked for a precursor of Mo, Ru or Hf, on a native oxide, or for any precursor on a layer.", "The layer is one packing in a small periodic cell, on an ideal slab, and a missing molecule repeats in every cell. A real layer has a range of gaps, and boundaries and dirt, and can spread aside to make room. A co-reactant can also change it, as by hydrolysing a silane's remaining ligands. So these numbers don't say whether a real film grows. No barrier in a layer has been checked against a measurement.", "Forty cases on layers were searched again, from another seed and with twice the effort. In r²SCAN+rVV10, 76 bound states moved by 0.06 eV on average (5% of the binding), and three were lower by 0.2 to 0.9 eV. 126 reactions' tops moved by 0.15 eV (13% of their mean distance from the gas's level): 12 were lower by 0.2 to 1.3 eV, and 14 higher by 0.2 to 1.0. So the fastest rate at 250 °C moved over a hundredfold on 17 of 75 faces. Both searches share their potentials and their rules for sites, and can miss the same path.", "Outside the rates, energies are electronic ones, extrapolated to no smearing, with no zero-point, thermal or entropy terms and no spin–orbit coupling. They hold for this slab and coverage, and the slab's size wasn't varied for this case.", "These are calculated steps on ideal slabs, and no forecast of whether or where a film grows, even where the methods agree. A rule that we built on such steps called 22 of 50 published cases of selective deposition rightly (44%), where always saying “no selectivity” gets 25.", "The SiO₂ slab isn't in its lowest form. The values here count from the slab as it was prepared, unless they say otherwise."], "doubts": ["This is one patch of 1.5 nm² of one glass, whose sites differ from each other and from other patches'. It has strained small rings, and hollows about 5 Å deep."], "on_the_full_layer": {"the_layer_alone": {"room_above_the_roomiest_site_Å": 3.2, "gap_eV": {"r²SCAN+rVV10": 5.7, "HSE06-D3(BJ)": 6.59}, "band_edges_from_the_vacuum_eV": {"r²SCAN+rVV10": {"highest_filled": -6.93, "lowest_empty": -1.22}, "HSE06-D3(BJ)": {"highest_filled": -7.57, "lowest_empty": -0.97}}, "dipole_e_Å": 0.06}, "binding": {"value": {"quantity": "adsorption energy of the whole precursor, which is negative where it binds", "eV": {"r²SCAN+rVV10": -0.72, "HSE06-D3(BJ)": -0.65, "optB88-vdW": -0.93, "rev-vdW-DF2": -0.57, "ωB97M-V": -0.79}, "agreement": "The slab's 5 methods with dispersion agree on the sign, and span 0.36 eV, or 50% of r²SCAN+rVV10's value."}, "held_by": "no bond or hydrogen bond, going by distances", "shortest_distances_Å": {"its N to an inhibitor's H": 2.6}, "height_of_its_Hf_above_the_undisturbed_layer's_highest_heavy_atom_Å": 1.3, "bader_charge_of_the_bound_molecule_e": -0.05}, "reactions": [{"sort": "exchange of its NO₃ with the face's O–H", "equation": "O–H* + Hf(NO₃)₄ → O–Hf(NO₃)₃* + HNO₃", "outcome": "DFT converged a saddle, which in the learned potential leads from the whole precursor to the products. On the way in between the inhibitors, the potential found no hump that lay above both its own top of the reaction and a level 1.1 eV under the gas.", "values": [{"quantity": "energy of the saddle, from the layer and the gas apart", "eV": {"r²SCAN+rVV10": 1.4, "HSE06-D3(BJ)": 1.77, "optB88-vdW": 1.35, "rev-vdW-DF2": 1.78, "ωB97M-V": 1.32}, "agreement": "The slab's 5 methods with dispersion agree on the sign, and span 0.46 eV, or 33% of r²SCAN+rVV10's value."}, {"quantity": "barrier, from the bound precursor to the saddle", "eV": {"r²SCAN+rVV10": 2.13, "HSE06-D3(BJ)": 2.42, "optB88-vdW": 2.27, "rev-vdW-DF2": 2.34, "ωB97M-V": 2.11}, "agreement": "The slab's 5 methods with dispersion span 0.31 eV, or 15% of r²SCAN+rVV10's value."}, {"quantity": "that top less the same reaction's on the clean face, each from its own reactants apart, in its own cell and at its own best site, which needn't be the same one", "eV": {"r²SCAN+rVV10": 1.9, "HSE06-D3(BJ)": 2.12, "optB88-vdW": 1.86, "rev-vdW-DF2": 2.02, "ωB97M-V": 1.87}, "agreement": "The slab's 5 methods with dispersion agree on the sign, and span 0.26 eV, or 14% of r²SCAN+rVV10's value."}, {"quantity": "reaction energy with all the products on the surface, from the layer and the gas apart", "eV": {"r²SCAN+rVV10": 1.23, "HSE06-D3(BJ)": 1.54, "optB88-vdW": 1.16, "rev-vdW-DF2": 1.63, "ωB97M-V": 1.04}, "agreement": "The slab's 5 methods with dispersion agree on the sign, and span 0.59 eV, or 48% of r²SCAN+rVV10's value."}, {"quantity": "reaction energy with its last product in the gas, from the layer and the gas apart", "eV": {"r²SCAN+rVV10": 1.36, "HSE06-D3(BJ)": 1.49, "optB88-vdW": 1.28, "rev-vdW-DF2": 1.6, "ωB97M-V": 1.22}, "agreement": "The slab's 5 methods with dispersion agree on the sign, and span 0.38 eV, or 28% of r²SCAN+rVV10's value."}], "states": [{"state": "the reaction's top", "energy_eV": 1.4, "lengths_Å": {"H93–O151": 1.16, "Hf150–O92": 2.19, "O92–H93": 1.31, "Hf150–O151": 3.21, "Hf150–O154": 2.17}, "height_of_its_Hf_above_the_undisturbed_layer's_highest_heavy_atom_Å": 0.0, "bonded_neighbours_Å": {"O92": "Si72 1.69, Hf150 2.19", "H93": "O151 1.16", "Hf150": "8 O at 2.16 to 2.28, N156 2.64, N160 2.65, N164 2.67", "O151": "H93 1.16, N152 1.29"}, "bader_charges_e": {"O92": -1.48, "H93": 0.63, "Hf150": 2.72, "O151": -0.58}, "gap_eV": {"r²SCAN+rVV10": 3.07, "HSE06-D3(BJ)": 4.16}, "dipole_e_Å": -0.65}, {"state": "the products on the surface", "energy_eV": 1.23, "lengths_Å": {"H93–O151": 1.0, "Hf150–O92": 2.01, "O92–H93": 2.77, "Hf150–O151": 3.74, "Hf150–O154": 2.24}, "height_of_its_Hf_above_the_undisturbed_layer's_highest_heavy_atom_Å": -0.3, "bonded_neighbours_Å": {"O92": "Si72 1.63, Hf150 2.01", "H93": "O151 1.00", "Hf150": "8 O at 2.01 to 2.33, N160 2.65, N156 2.68, N164 2.69", "O151": "H93 1.00, N152 1.33"}, "bader_charges_e": {"O92": -1.49, "H93": 0.67, "Hf150": 2.73, "O151": -0.63}, "gap_eV": {"r²SCAN+rVV10": 2.87, "HSE06-D3(BJ)": 3.97}, "dipole_e_Å": -0.72}, {"state": "the surface without what leaves", "energy_eV": 1.36, "lengths_Å": {"Hf150–O92": 1.98}, "height_of_its_Hf_above_the_undisturbed_layer's_highest_heavy_atom_Å": -0.5, "bonded_neighbours_Å": {"O92": "Si72 1.63, Hf150 1.98", "Hf150": "O92 1.98, O166 2.14, O158 2.16, O159 2.18, O163 2.23, O155 2.27, O162 2.34, N164 2.62, N156 2.66, N160 2.70, C116 2.85"}, "bader_charges_e": {"O92": -1.48, "Hf150": 2.69}, "gap_eV": {"r²SCAN+rVV10": 3.4, "HSE06-D3(BJ)": 4.53}, "dipole_e_Å": -0.45}]}, {"sort": "an attack across the Si–O bond that anchors the inhibitor", "equation": "O–[C₃H₉Si]* + Hf(NO₃)₄ → O–Hf(NO₃)₃* + [C₃H₉Si]NO₃"}], "rates": {"celsius": [150, 250, 350], "gas_pressure_Pa": 10, "log10_collisions_with_a_site_per_second": [4.1, 4.0, 4.0], "the_whole_molecule": {"vibrations": "estimated", "entropy_of_adsorption_J_per_mol_K_at_250_C_and_1_bar": -188, "desorption": {"log10_prefactor_per_second_at_250_C": 17.7, "arrhenius_activation_energy_eV_at_250_C": {"r²SCAN+rVV10": 0.61, "optB88-vdW": 0.81, "HSE06-D3(BJ)": 0.54, "ωB97M-V": 0.68}, "log10_rate_constant_per_second": {"r²SCAN+rVV10": [10.3, 11.8, 12.7], "rev-vdW-DF2": [12.2, "at once", "at once"], "optB88-vdW": [7.9, 9.8, 11.1], "HSE06-D3(BJ)": [11.2, 12.4, "at once"], "ωB97M-V": [9.6, 11.1, 12.2], "spread": [4.3, null, null]}}, "log10_share_of_sites_taken_if_it_did_not_react": {"r²SCAN+rVV10": [-6.3, -7.7, -8.7], "rev-vdW-DF2": [-8.1, -9.2, -10.0], "optB88-vdW": [-3.8, -5.8, -7.0], "HSE06-D3(BJ)": [-7.1, -8.4, -9.3], "ωB97M-V": [-5.5, -7.1, -8.2], "spread": [4.3, 3.4, 3.0]}}, "reactions": [{"equation": "O–H* + Hf(NO₃)₄ → O–Hf(NO₃)₃* + HNO₃", "vibrations": "estimated", "over_its_transition_state_from_the_bound_molecule": {"log10_prefactor_per_second_at_250_C": 10.3, "log10_rate_constant_per_second": {"r²SCAN+rVV10": [-13.9, -9.3, -6.1], "rev-vdW-DF2": [-16.4, -11.3, -7.9], "optB88-vdW": [-15.6, -10.7, -7.3], "HSE06-D3(BJ)": [-17.4, -12.1, -8.5], "ωB97M-V": [-13.7, -9.1, -6.0], "spread": [3.7, 3.0, 2.5]}}, "log10_rate_per_site_per_second_if_it_were_the_only_reaction": {"r²SCAN+rVV10": [-20.1, -17.0, -14.8], "rev-vdW-DF2": [-24.6, -20.6, -17.8], "optB88-vdW": [-19.5, -16.5, -14.4], "HSE06-D3(BJ)": [-24.5, -20.5, -17.8], "ωB97M-V": [-19.1, -16.2, -14.1], "spread": [5.5, 4.4, 3.7]}}, {"equation": "O–[C₃H₉Si]* + Hf(NO₃)₄ → O–Hf(NO₃)₃* + [C₃H₉Si]NO₃, where the inhibitor's group is in square brackets", "vibrations": "estimated", "over_its_transition_state_from_the_bound_molecule": {"log10_prefactor_per_second_at_250_C": 9.6, "arrhenius_activation_energy_eV_at_250_C": {"r²SCAN+rVV10": 1.86, "rev-vdW-DF2": 2.09, "optB88-vdW": 1.95, "HSE06-D3(BJ)": 2.32, "ωB97M-V": 1.75}, "log10_rate_constant_per_second": {"r²SCAN+rVV10": [-12.6, -8.4, -5.5], "rev-vdW-DF2": [-15.3, -10.5, -7.3], "optB88-vdW": [-13.6, -9.2, -6.2], "HSE06-D3(BJ)": [-18.1, -12.8, -9.2], "ωB97M-V": [-11.3, -7.3, -4.6], "spread": [6.8, 5.5, 4.6]}}, "log10_reverse_rate_constant_per_second": {"r²SCAN+rVV10": [3.8, 5.5, 6.7], "rev-vdW-DF2": [4.3, 5.9, 7.0], "optB88-vdW": [4.2, 5.9, 7.0], "HSE06-D3(BJ)": [3.3, 5.1, 6.4], "ωB97M-V": [4.2, 5.9, 7.0], "spread": [1.0, 0.8, 0.6]}, "log10_chance_that_a_colliding_molecule_reacts_before_it_leaves": {"r²SCAN+rVV10": [-23.0, -20.1, -18.2], "rev-vdW-DF2": [-27.5, -23.8, -21.3], "optB88-vdW": [-21.5, -19.0, -17.2], "HSE06-D3(BJ)": [-29.3, -25.2, -22.5], "ωB97M-V": [-20.9, -18.5, -16.8], "spread": [8.4, 6.7, 5.7]}, "log10_rate_per_site_per_second_if_it_were_the_only_reaction": {"r²SCAN+rVV10": [-18.9, -16.1, -14.2], "rev-vdW-DF2": [-23.4, -19.8, -17.3], "optB88-vdW": [-17.5, -15.0, -13.2], "HSE06-D3(BJ)": [-25.2, -21.2, -18.5], "ωB97M-V": [-16.8, -14.4, -12.8], "spread": [8.4, 6.8, 5.7]}}]}}, "on_the_layer_with_one_molecule_missing": {"the_layer_alone": {"room_above_the_roomiest_site_Å": 4.3, "gap_eV": {"r²SCAN+rVV10": 5.64, "HSE06-D3(BJ)": 6.53}, "band_edges_from_the_vacuum_eV": {"r²SCAN+rVV10": {"highest_filled": -7.07, "lowest_empty": -1.43}, "HSE06-D3(BJ)": {"highest_filled": -7.71, "lowest_empty": -1.18}}, "dipole_e_Å": -0.1}, "binding": {"value": {"quantity": "adsorption energy of the whole precursor, which is negative where it binds", "eV": {"r²SCAN+rVV10": -1.04, "HSE06-D3(BJ)": -0.82, "optB88-vdW": -1.15, "rev-vdW-DF2": -0.77, "ωB97M-V": -1.07}, "agreement": "The slab's 5 methods with dispersion agree on the sign, and span 0.38 eV, or 37% of r²SCAN+rVV10's value."}, "held_by": "bonding of its Hf to the face's O and hydrogen bonding of its O to the face's H", "shortest_distances_Å": {"its O to the face's H": 2.12, "its Hf to the face's O": 2.32}, "height_of_its_Hf_above_the_undisturbed_layer's_highest_heavy_atom_Å": 0.3, "bader_charge_of_the_bound_molecule_e": -0.12}, "reactions": [{"sort": "exchange of its NO₃ with the face's O–H", "equation": "O–H* + Hf(NO₃)₄ → O–Hf(NO₃)₃* + HNO₃", "outcome": "DFT converged a saddle, which in the learned potential leads from the whole precursor to the products. On the way in between the inhibitors, the potential found no hump that lay above both its own top of the reaction and a level 1.1 eV under the gas.", "values": [{"quantity": "energy of the saddle, from the layer and the gas apart", "eV": {"r²SCAN+rVV10": -0.7, "HSE06-D3(BJ)": -0.46, "optB88-vdW": -0.83, "rev-vdW-DF2": -0.41, "ωB97M-V": -0.69}, "agreement": "The slab's 5 methods with dispersion agree on the sign, and span 0.42 eV, or 60% of r²SCAN+rVV10's value."}, {"quantity": "barrier, from the bound precursor to the saddle", "eV": {"r²SCAN+rVV10": 0.34, "HSE06-D3(BJ)": 0.36, "optB88-vdW": 0.32, "rev-vdW-DF2": 0.36, "ωB97M-V": 0.39}, "agreement": "The slab's 5 methods with dispersion span 0.07 eV, or 21% of r²SCAN+rVV10's value."}, {"quantity": "that top less the same reaction's on the clean face, each from its own reactants apart, in its own cell and at its own best site, which needn't be the same one", "eV": {"r²SCAN+rVV10": -0.21, "HSE06-D3(BJ)": -0.11, "optB88-vdW": -0.31, "rev-vdW-DF2": -0.17, "ωB97M-V": -0.13}, "agreement": "The slab's 5 methods with dispersion agree on the sign, and span 0.20 eV, or 95% of r²SCAN+rVV10's value."}, {"quantity": "reaction energy with all the products on the surface, from the layer and the gas apart", "eV": {"r²SCAN+rVV10": -0.73, "HSE06-D3(BJ)": -0.51, "optB88-vdW": -0.87, "rev-vdW-DF2": -0.45, "ωB97M-V": -0.75}, "agreement": "The slab's 5 methods with dispersion agree on the sign, and span 0.42 eV, or 58% of r²SCAN+rVV10's value."}, {"quantity": "reaction energy with its last product in the gas, from the layer and the gas apart", "eV": {"r²SCAN+rVV10": 0.15, "HSE06-D3(BJ)": 0.17, "optB88-vdW": -0.03, "rev-vdW-DF2": 0.27, "ωB97M-V": 0.09}, "agreement": "The slab's 5 methods with dispersion lie on both sides of zero, and span 0.30 eV, or 200% of r²SCAN+rVV10's value."}], "states": [{"state": "the reaction's top", "energy_eV": -0.7, "lengths_Å": {"H98–O139": 1.24, "Hf138–O97": 2.18, "O97–H98": 1.18, "Hf138–O139": 3.47, "Hf138–O142": 2.22}, "height_of_its_Hf_above_the_undisturbed_layer's_highest_heavy_atom_Å": -0.7, "bonded_neighbours_Å": {"O97": "H98 1.18, Si79 1.63, Hf138 2.18", "H98": "O97 1.18, O139 1.24", "Hf138": "9 O at 2.18 to 2.39, N152 2.64, N144 2.67, N148 2.68", "O139": "H98 1.24, N140 1.29"}, "bader_charges_e": {"O97": -1.49, "H98": 0.65, "Hf138": 2.72, "O139": -0.59}, "gap_eV": {"r²SCAN+rVV10": 3.45, "HSE06-D3(BJ)": 4.58}, "dipole_e_Å": -0.75}, {"state": "the products on the surface", "energy_eV": -0.73, "lengths_Å": {"H98–O139": 1.05, "Hf138–O97": 2.11, "O97–H98": 1.46, "Hf138–O139": 3.54, "Hf138–O142": 2.32}, "height_of_its_Hf_above_the_undisturbed_layer's_highest_heavy_atom_Å": -0.7, "bonded_neighbours_Å": {"O97": "Si79 1.62, Hf138 2.11", "H98": "O139 1.05", "Hf138": "9 O at 2.11 to 2.39, N152 2.65, N144 2.68, N148 2.68", "O139": "H98 1.05, N140 1.33"}, "bader_charges_e": {"O97": -1.5, "H98": 0.66, "Hf138": 2.72, "O139": -0.64}, "gap_eV": {"r²SCAN+rVV10": 3.45, "HSE06-D3(BJ)": 4.57}, "dipole_e_Å": -0.68}, {"state": "the surface without what leaves", "energy_eV": 0.15, "lengths_Å": {"Hf138–O97": 1.99}, "height_of_its_Hf_above_the_undisturbed_layer's_highest_heavy_atom_Å": -0.8, "bonded_neighbours_Å": {"O97": "Si79 1.61, Hf138 1.99", "Hf138": "8 O at 1.99 to 2.36, N152 2.65, N144 2.65, N148 2.67, Si79 2.91"}, "bader_charges_e": {"O97": -1.47, "Hf138": 2.7}, "gap_eV": {"r²SCAN+rVV10": 3.14, "HSE06-D3(BJ)": 4.26}, "dipole_e_Å": -0.46}], "positions_Å": {"the reaction's top": "Si79 11.28 6.53 14.94; O97 11.55 5.57 16.23; H98 10.61 5.37 16.91; Hf138 12.88 6.70 17.54; O139 9.66 5.39 17.71; N140 9.78 6.44 18.44; O141 8.93 6.76 19.21; O142 10.84 7.17 18.28; O143 14.36 5.30 18.46; N144 13.48 4.60 19.08; O145 13.73 3.66 19.77; O146 12.28 5.02 18.85; O147 14.25 5.89 15.95; N148 15.18 6.75 16.16; O149 16.20 6.80 15.55; O150 14.87 7.58 17.09; O151 13.30 7.52 19.55; N152 13.03 8.73 19.22; O153 13.05 9.65 19.97; O154 12.72 8.84 17.97"}}, {"sort": "an attack across the Si–O bond that anchors the inhibitor", "equation": "O–[C₃H₉Si]* + Hf(NO₃)₄ → O–Hf(NO₃)₃* + [C₃H₉Si]NO₃", "outcome": "DFT converged a saddle, which in the learned potential leads from the whole precursor to the products. On the way in between the inhibitors, the potential found no hump that lay above both its own top of the reaction and a level 1.1 eV under the gas.", "values": [{"quantity": "energy of the saddle, from the layer and the gas apart", "eV": {"r²SCAN+rVV10": 0.99, "HSE06-D3(BJ)": 1.26, "optB88-vdW": 0.8, "rev-vdW-DF2": 1.25, "ωB97M-V": 0.8}, "agreement": "The slab's 5 methods with dispersion agree on the sign, and span 0.46 eV, or 46% of r²SCAN+rVV10's value."}, {"quantity": "barrier, from the bound precursor to the saddle", "eV": {"r²SCAN+rVV10": 2.02, "HSE06-D3(BJ)": 2.09, "optB88-vdW": 1.95, "rev-vdW-DF2": 2.02, "ωB97M-V": 1.88}, "agreement": "The slab's 5 methods with dispersion span 0.21 eV, or 10% of r²SCAN+rVV10's value."}, {"quantity": "reaction energy with all the products on the surface, from the layer and the gas apart", "eV": {"r²SCAN+rVV10": -0.5, "HSE06-D3(BJ)": -0.18, "optB88-vdW": -0.6, "rev-vdW-DF2": -0.14, "ωB97M-V": -0.6}, "agreement": "The slab's 5 methods with dispersion agree on the sign, and span 0.46 eV, or 92% of r²SCAN+rVV10's value."}, {"quantity": "reaction energy with its last product in the gas, from the layer and the gas apart", "eV": {"r²SCAN+rVV10": -0.17, "HSE06-D3(BJ)": -0.04, "optB88-vdW": -0.09, "rev-vdW-DF2": -0.02, "ωB97M-V": -0.18}, "agreement": "The slab's 5 methods with dispersion agree on the sign, and span 0.16 eV, or 94% of r²SCAN+rVV10's value."}], "states": [{"state": "the reaction's top", "energy_eV": 0.99, "lengths_Å": {"Si112–O139": 2.96, "Hf138–O96": 2.16, "Si112–O96": 2.78, "Hf138–O139": 2.27, "Hf138–O142": 2.25}, "height_of_its_Hf_above_the_undisturbed_layer's_highest_heavy_atom_Å": 0.1, "bonded_neighbours_Å": {"O96": "Si74 1.64, Hf138 2.16", "Si112": "C121 1.83, C117 1.84, C113 1.84", "Hf138": "9 O at 2.16 to 2.32, N152 2.66, N144 2.68, N140 2.69, N148 2.70", "O139": "N140 1.29, Hf138 2.27"}, "bader_charges_e": {"O96": -1.53, "Si112": 2.83, "Hf138": 2.71, "O139": -0.64}, "gap_eV": {"r²SCAN+rVV10": 3.36, "HSE06-D3(BJ)": 4.49}, "dipole_e_Å": -0.72}, {"state": "the products on the surface", "energy_eV": -0.5, "lengths_Å": {"Si112–O139": 1.81, "Hf138–O96": 1.97, "Si112–O96": 4.15, "Hf138–O139": 2.79, "Hf138–O142": 2.29}, "height_of_its_Hf_above_the_undisturbed_layer's_highest_heavy_atom_Å": -0.1, "bonded_neighbours_Å": {"O96": "Si74 1.62, Hf138 1.97", "Si112": "O139 1.81, C121 1.84, C117 1.84, C113 1.84", "Hf138": "8 O at 1.97 to 2.29, N144 2.66, N152 2.68, N148 2.70", "O139": "N140 1.33, Si112 1.81"}, "bader_charges_e": {"O96": -1.48, "Si112": 2.99, "Hf138": 2.72, "O139": -0.84}, "gap_eV": {"r²SCAN+rVV10": 2.77, "HSE06-D3(BJ)": 3.9}, "dipole_e_Å": -0.25}, {"state": "the surface without what leaves", "energy_eV": -0.17, "lengths_Å": {"Hf138–O96": 1.91}, "height_of_its_Hf_above_the_undisturbed_layer's_highest_heavy_atom_Å": -0.7, "bonded_neighbours_Å": {"O96": "Si74 1.60, Hf138 1.91", "Hf138": "8 O at 1.91 to 2.34, N152 2.65, N144 2.66, N148 2.70"}, "bader_charges_e": {"O96": -1.47, "Hf138": 2.72}, "gap_eV": {"r²SCAN+rVV10": 3.45, "HSE06-D3(BJ)": 4.58}, "dipole_e_Å": -0.48}]}], "rates": {"celsius": [150, 250, 350], "gas_pressure_Pa": 10, "log10_collisions_with_a_site_per_second": [4.1, 4.0, 4.0], "the_whole_molecule": {"vibrations": "estimated", "entropy_of_adsorption_J_per_mol_K_at_250_C_and_1_bar": -223, "desorption": {"log10_prefactor_per_second_at_250_C": 19.5, "arrhenius_activation_energy_eV_at_250_C": {"r²SCAN+rVV10": 0.92, "optB88-vdW": 1.03, "HSE06-D3(BJ)": 0.71, "ωB97M-V": 0.95}, "log10_rate_constant_per_second": {"r²SCAN+rVV10": [8.5, 10.6, 12.0], "rev-vdW-DF2": [11.7, "at once", "at once"], "optB88-vdW": [7.2, 9.6, 11.1], "HSE06-D3(BJ)": [11.0, 12.7, "at once"], "ωB97M-V": [8.1, 10.3, 11.8], "spread": [4.5, null, null]}}, "log10_share_of_sites_taken_if_it_did_not_react": {"r²SCAN+rVV10": [-4.4, -6.6, -8.0], "rev-vdW-DF2": [-7.6, -9.1, -10.2], "optB88-vdW": [-3.1, -5.5, -7.1], "HSE06-D3(BJ)": [-7.0, -8.6, -9.7], "ωB97M-V": [-4.0, -6.2, -7.7], "spread": [4.5, 3.6, 3.1]}}, "reactions": [{"equation": "O–H* + Hf(NO₃)₄ → O–Hf(NO₃)₃* + HNO₃", "vibrations": "calculated and estimated", "over_its_transition_state_from_the_bound_molecule": {"log10_prefactor_per_second_at_250_C": 12.4, "arrhenius_activation_energy_eV_at_250_C": {"r²SCAN+rVV10": 0.24, "rev-vdW-DF2": 0.26, "optB88-vdW": 0.22, "HSE06-D3(BJ)": 0.26, "ωB97M-V": 0.29}, "log10_rate_constant_per_second": {"r²SCAN+rVV10": [9.6, 10.2, 10.5], "rev-vdW-DF2": [9.3, 9.9, 10.3], "optB88-vdW": [9.8, 10.3, 10.6], "HSE06-D3(BJ)": [9.3, 9.9, 10.3], "ωB97M-V": [9.0, 9.7, 10.1], "spread": [0.8, 0.6, 0.5]}}, "log10_reverse_rate_constant_per_second": {"r²SCAN+rVV10": ["at once", "at once", "at once"], "rev-vdW-DF2": ["at once", "at once", 13.1], "optB88-vdW": ["at once", "at once", 13.0], "HSE06-D3(BJ)": ["at once", "at once", 13.0], "ωB97M-V": ["at once", 12.9, 12.9]}, "desorption_of_its_by_product": {"log10_prefactor_per_second_at_250_C": 18.1, "arrhenius_activation_energy_eV_at_250_C": {"r²SCAN+rVV10": 0.8, "rev-vdW-DF2": 0.64, "optB88-vdW": 0.77, "HSE06-D3(BJ)": 0.6, "ωB97M-V": 0.76}, "log10_rate_constant_per_second": {"r²SCAN+rVV10": [8.5, 10.4, 11.6], "rev-vdW-DF2": [10.4, 11.9, 12.9], "optB88-vdW": [8.9, 10.7, 11.8], "HSE06-D3(BJ)": [10.8, 12.2, "at once"], "ωB97M-V": [8.9, 10.7, 11.9], "spread": [2.3, 1.8, null]}}, "log10_chance_that_a_colliding_molecule_reacts_before_it_leaves": {"r²SCAN+rVV10": [-3.8, -3.4, -3.1], "rev-vdW-DF2": [-5.2, -4.6, -4.3], "optB88-vdW": [-1.7, -1.7, -1.7], "HSE06-D3(BJ)": [-4.0, -3.6, -3.7], "ωB97M-V": [-3.1, -2.8, -2.7], "spread": [3.5, 2.9, 2.6]}, "log10_rate_per_site_per_second_if_it_were_the_only_reaction": {"r²SCAN+rVV10": [0.3, 0.7, 0.9], "rev-vdW-DF2": [-1.1, -0.5, -0.3], "optB88-vdW": [2.4, 2.3, 2.3], "HSE06-D3(BJ)": [0.1, 0.4, 0.3], "ωB97M-V": [1.0, 1.2, 1.3], "spread": [3.5, 2.8, 2.6]}}, {"equation": "O–[C₃H₉Si]* + Hf(NO₃)₄ → O–Hf(NO₃)₃* + [C₃H₉Si]NO₃, where the inhibitor's group is in square brackets", "vibrations": "estimated", "over_its_transition_state_from_the_bound_molecule": {"log10_prefactor_per_second_at_250_C": 12.1, "log10_rate_constant_per_second": {"r²SCAN+rVV10": [-11.8, -7.3, -4.1], "rev-vdW-DF2": [-11.8, -7.2, -4.1], "optB88-vdW": [-10.9, -6.5, -3.5], "HSE06-D3(BJ)": [-12.6, -7.9, -4.7], "ωB97M-V": [-10.1, -5.8, -2.9], "spread": [2.5, 2.1, 1.8]}}, "log10_rate_per_site_per_second_if_it_were_the_only_reaction": {"r²SCAN+rVV10": [-16.2, -13.8, -12.2], "rev-vdW-DF2": [-19.4, -16.4, -14.3], "optB88-vdW": [-14.0, -12.0, -10.7], "HSE06-D3(BJ)": [-19.6, -16.5, -14.4], "ωB97M-V": [-14.1, -12.1, -10.7], "spread": [5.6, 4.5, 3.7]}}]}}, "run_times": ["annealing of the layer with the learned potential PET-MAD and D3(BJ), 2 runs (137 to 149 atoms): 374 to 556 s each on 16 vCPUs (AMD EPYC).", "search for the precursor's poses on the layer with the learned potential PET-MAD and D3(BJ), 2 runs (154 to 166 atoms): 910 to 963 s each on 16 vCPUs (AMD EPYC).", "search for the precursor's reaction in the layer with the learned potential PET-MAD and D3(BJ), 4 runs (154 to 166 atoms): 3,372 to 3,679 s each on 16 vCPUs (AMD EPYC).", "r²SCAN+rVV10 relaxation of a molecule in the DFT code, with the learned potential PET-MAD choosing the steps (17 atoms): 43 s on 16 vCPUs (AMD EPYC).", "r²SCAN+rVV10 single point of a molecule in the DFT code, with a search for lower electronic states (17 atoms): 58 s on 16 vCPUs (AMD EPYC).", "r²SCAN+rVV10 relaxation, with the learned potential PET-MAD choosing the steps, 19 runs (137 to 166 atoms): 31 to 266 s each on 16 vCPUs (AMD EPYC, Intel Xeon).", "anneals by molecular dynamics, and relaxations with a learned potential, and not DFT, 6 runs (154 to 166 atoms): 119 to 187 s each on one shared H100.", "r²SCAN+rVV10 single point, with a search for lower electronic states, 16 runs (137 to 166 atoms): 84 to 406 s each on 16 vCPUs (AMD EPYC, Intel Xeon).", "r²SCAN+rVV10 search for a saddle in the DFT code, with the learned potential PET-MAD choosing the steps, 5 runs (154 to 166 atoms): 162 to 701 s each on 16 vCPUs (Intel Xeon).", "r²SCAN+rVV10 relaxation of a molecule in the DFT code, with the learned potential PET-MAD choosing the steps, 3 runs (5 to 17 atoms): 52 to 120 s each on 8 vCPUs (Intel Xeon).", "r²SCAN+rVV10 single point of a molecule in the DFT code, with a search for lower electronic states, 3 runs (5 to 17 atoms): 59 to 95 s each on 8 vCPUs (Intel Xeon).", "search for a free molecule's chelates with the learned potential PET-MAD and D3(BJ), 4 runs (17 atoms): 41 to 66 s each on 8 vCPUs (AMD EPYC, Intel Xeon).", "rev-vdW-DF2 single point, with a search for lower electronic states, 2 runs (137 to 149 atoms): 55 to 59 s each on 16 vCPUs (AMD EPYC).", "optB88-vdW single point, with a search for lower electronic states, 2 runs (137 to 149 atoms): 60 to 127 s each on 16 vCPUs (Intel Xeon).", "HSE06-D3(BJ) single point, with a search for lower electronic states (149 atoms): 14 s on one H200.", "ωB97M-V single point, with a search for lower electronic states (149 atoms): 26 s on one H200.", "rev-vdW-DF2 single point of a molecule in the DFT code, with a search for lower electronic states (17 atoms): 25 s on 16 vCPUs (AMD EPYC).", "optB88-vdW single point of a molecule in the DFT code, with a search for lower electronic states (17 atoms): 22 s on 16 vCPUs (AMD EPYC).", "HSE06-D3(BJ) single point of a molecule in the DFT code, with a search for lower electronic states (17 atoms): 12 s on one H100.", "ωB97M-V single point of a molecule in the DFT code, with a search for lower electronic states (17 atoms): 20 s on one H100.", "rev-vdW-DF2 single point of a molecule in the DFT code, with a search for lower electronic states, 3 runs (5 to 17 atoms): 23 to 102 s each on 8 vCPUs (Intel Xeon).", "optB88-vdW single point of a molecule in the DFT code, with a search for lower electronic states, 3 runs (5 to 17 atoms): 23 to 259 s each on 8 vCPUs (Intel Xeon).", "HSE06-D3(BJ) single point of a molecule in the DFT code, with a search for lower electronic states (5 atoms): 75 s on 8 vCPUs (Intel Xeon).", "ωB97M-V single point of a molecule in the DFT code, with a search for lower electronic states (5 atoms): 240 s on 8 vCPUs (Intel Xeon).", "HSE06-D3(BJ) single point of a molecule in the DFT code, with a search for lower electronic states, 2 runs (17 atoms): 25 to 27 s each on 16 vCPUs (AMD EPYC).", "ωB97M-V single point of a molecule in the DFT code, with a search for lower electronic states, 2 runs (17 atoms): 68 to 285 s each on 16 vCPUs (AMD EPYC, Intel Xeon).", "rev-vdW-DF2 single points on 7 structures in the DFT code, with a search for lower electronic states, 2 runs (154 to 166 atoms): 408 to 878 s each on 16 vCPUs (AMD EPYC, Intel Xeon).", "optB88-vdW single points on 7 structures in the DFT code, with a search for lower electronic states, 2 runs (154 to 166 atoms): 425 to 552 s each on 16 vCPUs (AMD EPYC, Intel Xeon).", "HSE06-D3(BJ) single points on 7 structures in the DFT code, with a search for lower electronic states, 2 runs (154 to 166 atoms): 3,863 to 4,297 s each on 16 vCPUs (Intel Xeon).", "a run of the DFT code that needed more memory (166 atoms): 2,737 s on 16 vCPUs (Intel Xeon).", "ωB97M-V single points on 7 structures in the DFT code, with a search for lower electronic states (166 atoms): 6,561 s on 32 vCPUs (Intel Xeon).", "HSE06-D3(BJ) single point, with a search for lower electronic states (137 atoms): 19 s on one H100.", "ωB97M-V single point, with a search for lower electronic states (137 atoms): 30 s on one H100.", "ωB97M-V single points on 7 structures in the DFT code, with a search for lower electronic states (154 atoms): 18,930 s on 16 vCPUs (Intel Xeon).", "r²SCAN+rVV10 force constants by finite differences in the DFT code, 4 runs (17 to 154 atoms): 227 to 1,640 s each on 16 vCPUs (AMD EPYC, Intel Xeon)."]}